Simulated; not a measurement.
{"formula": "SrCaAu4", "space_group": "P6/mmm", "property": "surface energy and work function", "of": {"face": "(0 0 0 1)", "termination": "half a plane of Sr, with 2 Au at 2.04 Å beneath it as cut"}, "method": {"name": "r²SCAN on a slab", "program": "dft", "known_error": "In our r²SCAN tests, work functions were 0.2 eV too low on average and up to 0.7 (37 faces of 16 crystals), and five elements' mean surface energies within 21% of measurement; compounds' are untested."}, "notes": ["The surface stress is rough: in our test on one face of a metal, it went from 0.8 to 1.9 N/m with the mesh and the thickness.", "The cut leaves half of one plane on each side, and a face that ends in a whole plane can have very different values.", "The cut breaks 31.0 Sr–Au (3.41 Å) and 5.2 Sr–Ca (3.73 Å) bonds per nm², for the two new faces together.", "The slab is bare and stoichiometric. A learned potential (PET-OMat) chose its cut and starting positions, from which r²SCAN relaxed it. A reconstruction may have been missed, and no other thickness was tried.", "The values leave out spin–orbit coupling."], "caution": "The crystal's structure or ground state is in some doubt; see the notes after the results.", "values": {"surface_energy_J_per_m2": 0.85, "work_function_eV": 2.22, "tensile_surface_stress_averaged_over_directions_N_per_m": 0.0, "outer_atoms_move_out_from_slab_middle_A": {"Sr": -0.32}}, "structure": {"cell": {"a": 4.724, "c": 7.453}, "sites": [["Sr", "1a", 0, 0, 0], ["Ca", "1b", 0, 0, 0.5], ["Au", "4h", "1/3", "2/3", 0.2738]], "relaxed_in": "r²SCAN", "starting_structure": "a guess, made by putting other elements into another crystal's structure, and relaxing or resizing it with learned potentials", "slab": {"atoms": 24, "thickness_A": 14.9, "surface_cell": {"a": 4.72, "b": 8.18, "gamma": 90.0}}}, "ground_state": {"method": "r²SCAN", "program": "dft", "energy_above_hull_meV_per_atom": 5, "magnetic_order": "none"}, "notes_on_the_results": {"notes": ["Another cut of this face gives 0.87 J/m², as the mean of its two sides.", "The remaining notes are on the crystal's structure and ground state.", "Learned potentials relaxed some other structures of this formula and put them higher, and DFT didn't calculate them, so one may still be lower."]}, "run_times": {"this_property": ["The learned potential PET-OMat, first guess at the structure, which DFT may not use (6 atoms): 6 s on 4 vCPUs (Intel Xeon).", "The learned potential PET-OMat, screening and relaxations of candidate slabs, 3 runs (at most 112 atoms): from 23 s (1 face) to 3.0 min (13 faces) on 16 vCPUs, summing to 4.4 min.", "r²SCAN relaxation in a fixed cell, 4 runs (cell with vacuum): from 17 s (12 atoms, 64 k-points, 4 steps) to 84 s (30 atoms, 32 k-points, 4 steps) on 16 vCPUs, summing to 2.4 min.", "r²SCAN single point, 4 runs: from 13 s (12 atoms, 756 k-points) to 49 s (24 atoms, 96 k-points, cell with vacuum) on 16 vCPUs (AMD EPYC), summing to 2.6 min.", "r²SCAN single point, 4 runs: from 31 s (6 atoms, 1,296 k-points) to 2.0 min (6 atoms, 1,536 k-points) on 4 vCPUs (Intel Xeon), summing to 5.5 min.", "Together these used 2.9 vCPU-hours.", "These runs were for 4 cuts of its faces together."]}}